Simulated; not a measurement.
{"formula": "CuIn2PSe2", "space_group": "I-4m2", "property": "Raman spectrum", "method": {"name": "harmonic modes at Γ, from force constants by displacements in r²SCAN+rVV10, and Born charges and Raman tensors by perturbation theory in r²SCAN, with Placzek's formula for a powder's areas at 532 nm and 300 K, off resonance", "program": "The DFT code, with our own scripts for the modes, their symmetries and their areas", "known_error": "In our tests on 40 insulators, half of 110 measured Raman lines were met within 1.4%, and nine in ten within 7%."}, "notes": ["Strongest means of largest area. Widths aren't calculated, and a narrow line may stand taller.", "Only a few kinds of bond are examined in naming a mode's motion, so it may also stretch others.", "Copper's filled 3d levels lie too high in r²SCAN, which often makes the gap far too narrow, so the electrons' response may be several times too large.", "Stability away from Γ wasn't calculated.", "The remaining notes are on the crystal's structure and ground state.", "r²SCAN+rVV10 puts Cu's and Ag's filled d levels too high, so such a compound's gap is typically 0.6 to 1.1 eV too narrow, and can close."], "caution": "Some of these results are doubtful; see the notes after them.", "values": {"lines_allowed_by_symmetry": 10, "strongest_line_cm-1": null, "strongest_line_percent_of_area": null, "strongest_line_efficiency_1e-9_per_cm_per_sr": null, "total_efficiency_1e-9_per_cm_per_sr": null, "lines": [{"frequency_cm-1": 49, "symmetry": "E", "area_percent_of_strongest": null, "kinetic_energy_and_motion": "Cu 34%, In 34%, Se 25%"}, {"frequency_cm-1": 60, "symmetry": "E", "area_percent_of_strongest": null, "kinetic_energy_and_motion": "In 67%, Se 22%"}, {"frequency_cm-1": 127, "symmetry": "B2", "area_percent_of_strongest": null, "kinetic_energy_and_motion": "Cu 82%; stretches Cu–Se"}, {"frequency_cm-1": 128, "symmetry": "A1", "area_percent_of_strongest": null, "kinetic_energy_and_motion": "In 55%, Se 45%"}, {"frequency_cm-1": 181, "symmetry": "E", "area_percent_of_strongest": null, "kinetic_energy_and_motion": "Se 52%, Cu 42%; stretches Cu–Se"}, {"frequency_cm-1": 188, "symmetry": "B2", "area_percent_of_strongest": null, "kinetic_energy_and_motion": "Se 67%, In 26%"}, {"frequency_cm-1": 200, "symmetry": "E", "area_percent_of_strongest": null, "kinetic_energy_and_motion": "Se 67%, In 29%"}, {"frequency_cm-1": 222, "symmetry": "A1", "area_percent_of_strongest": null, "kinetic_energy_and_motion": "Se 55%, In 45%"}, {"frequency_cm-1": 314, "symmetry": "E", "area_percent_of_strongest": null, "kinetic_energy_and_motion": "P 84%, In 16%; stretches In–P"}, {"frequency_cm-1": 319, "symmetry": "B2", "area_percent_of_strongest": null, "kinetic_energy_and_motion": "P 88%; stretches In–P"}], "optical_modes_by_where_symmetry_allows_them": {"Raman": "2A1", "Raman and infrared": "3B2 + 5E"}, "mean_electronic_permittivity": null}, "structure": {"cell": {"a": 4.131, "c": 17.335}, "sites": [["Cu", "2a", 0, 0, 0], ["In", "4e", 0, 0, 0.3352], ["P", "2c", 0, 0.5, 0.25], ["Se", "4f", 0, 0.5, 0.5722]], "relaxed_in": "r²SCAN+rVV10", "starting_structure": "a calculated one, made by putting other elements into a structure from the Materials Project or the Crystallography Open Database and relaxing it with the learned potential PET-OMat"}, "ground_state": {"method": "r²SCAN+rVV10", "program": "dft", "energy_above_hull_meV_per_atom": 12, "magnetic_order": "none"}, "notes_on_the_results": {"notes": ["In r²SCAN+rVV10 the crystal has almost no gap, so any laser would be in resonance.", "In r²SCAN+rVV10 the least direct gap is only 0.12 eV, under our limit of 0.3 eV, below which the response to a field may not be converged.", "In r²SCAN+rVV10 the least direct gap is only 0.12 eV, under our limit of 0.7 eV, below which a response of third order depends strongly on the gap, and may not be converged. So the lines' areas, the permittivity and any longitudinal frequency are unsettled, and nothing that rests on them counts as a value.", "Its lines under 50 cm⁻¹ aren't counted among the strongest, in the shares or in the efficiencies. They lie close to the laser's own line, and their areas go nearly as the inverse square of an unsure frequency. As calculated, and in percent of the strongest line above 50 cm⁻¹, the area is 26 at 49 cm⁻¹.", "By the unsettled areas, the line of largest area above 50 cm⁻¹, at 128 cm⁻¹ and of symmetry A1, has an efficiency of 50955 × 10⁻⁹ per cm and steradian, and 34% of the area of all the transverse lines above 50 cm⁻¹. Together, they have 149135 × 10⁻⁹ per cm and steradian.", "The line at 222 cm⁻¹ is 92% as strong as the strongest, so a small error could make them change places.", "In the vibration at 128 cm⁻¹, with the largest move of an atom taken as 0.1 Å, the first-order changes of length include +0.05 Å for Cu–Se (2.42 Å long) and −0.05 Å for In–P (2.54 Å long).", "With a least direct gap of only 0.12 eV in r²SCAN+rVV10, the Raman strengths are rough, and in our test a gap of 1.2 eV gave ZnO the wrong strongest line. They grow fast as a gap narrows, so any error in the gap shows in them, and a laser of 2.33 eV that is near the real gap, or above it, gives other strengths, by resonance.", "Polar modes are given at their transverse frequencies, with only the Raman area that is scattered within about 15 cm⁻¹ of those. Their longitudinal and oblique waves scatter at other frequencies, up to 332 cm⁻¹, and are left out of the lines, the total and the shares."]}, "run_times": {"this_property": ["r²SCAN+rVV10 finite-difference Γ-point phonons with their ground state, 2 runs (6 atoms): 38 s (243 k-points) and 2.5 min (1,125 k-points) on 16 vCPUs (AMD EPYC).", "r²SCAN DFPT permittivity and Born charges with their ground state (6 atoms, 243 k-points, 6,561-point k-mesh for the density and further k-points of its own for the field's response): 49 s on 16 vCPUs (AMD EPYC).", "r²SCAN DFPT Raman tensors and χ⁽²⁾ with their ground state (6 atoms, 64 k-points, 4,096-point k-mesh for the density and further k-points of its own for the field's response): 12 min on 16 vCPUs (AMD EPYC).", "Together these used 4.3 vCPU-hours."]}}